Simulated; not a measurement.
{"material": "amorphous SiO₂/largely crystalline HfO₂ with an oxide layer of 75% Ta and 25% B", "family": "dipole layers between amorphous silica and largely crystalline hafnia", "design": {"dopant": "Ta", "codopant": "B", "share": 25}, "added_cations_1e14_per_cm2": {"B": 1.81, "Ta": 5.44}, "method": "Learned potentials made this structure. NEP89 quenched the two films, and PET-MAD relaxed them, and then, with every mass set to 25 u, melted the middle of the stack at 5000 K, held it at 3200 K for 4.5 ps, cooled it to 1400 K in 9 ps and then to 100 K, and relaxed it. r²SCAN at 500 eV (PAW, Γ point, dipole correction) then relaxed it for up to 12 steps, towards 0.12 eV/Å. Atoms tagged 0 stayed where the potentials put them, and those tagged 2 moved as one body. The undoped stacks' and crystalline oxides' values were calculated beforehand in the DFT code, with the same PAW files. A threshold shift is the vacuum step of a blank, which is the same stack with a layer of HfO₂, less this stack's.", "check_against_measurements": "This method missed its check: for six elements, differences between mean shifts were 0.32 V off, where 0.25 was allowed and predicting no change gives 0.44. That supports a large change's direction, and not its size. The other quantities are unchecked.", "limits": "There is no silicon channel, gate metal or fixed charge, and the layer was put at the interface by hand. The potentials have no explicit long-range electrostatics. PET-MAD's energies favour large dipoles more than r²SCAN's do, so it probably exaggerates differences between layers. The slab's free faces can set its gap. The melt's height is fixed by an assumed volume for each oxide, which the added thickness mostly repeats.", "note": "This is one small glass. Its step scatters from glass to glass by 0.6 to 1.2 V, depending on the layer, so only the mean of many is a prediction. A state's shares are as the DFT code divides it among the atoms, and another division would give other shares.", "zero_of_the_shifts": "The blank only adds HfO₂ to HfO₂, which should shift nothing, yet its vacuum step lies 0.26 ± 0.05 V from that of the stack with no layer, for an unknown cause. So the zero of these shifts is unsure by about that much, and those from the blank were mostly more negative than the measured ones. This layer's mean shift is negative from the blank and positive from the stack with no layer, so the calculation doesn't show which way it moves a threshold.", "threshold_shift_of_all_cells_V": {"mean": -0.189, "standard_error": 0.071, "cells": 127, "mean_from_the_stack_with_no_layer": 0.075}, "r2SCAN": {"vacuum_step_hafnia_less_silica_eV": -0.752, "slab_gap_eV": 3.929, "highest_filled_state_shares": {"O": 0.95, "Si": 0.0, "Hf": 0.04, "Ta": 0.0, "B": 0.0}, "lowest_empty_state_shares": {"O": 0.36, "Si": 0.0, "Hf": 0.14, "Ta": 0.49, "B": 0.0}, "threshold_shift_V": -0.95, "largest_force_left_eV_per_angstrom": 0.089, "dopants": {"B": {"effective_coordination_number": 2.99, "oxygen_bond_angstrom": 1.375, "share_of_its_oxygens_on_Si": 0.5, "share_of_its_oxygens_on_Hf": 0.33}, "Ta": {"effective_coordination_number": 4.83, "oxygen_bond_angstrom": 1.922, "share_of_its_oxygens_on_Si": 0.22, "share_of_its_oxygens_on_Hf": 0.63}}, "Si_O_Si_bridges": 43, "oxygens_on_one_Si": 10, "O_O_bonds": 0}, "structure_from_the_learned_potentials": {"cell_angstrom": [10.5, 10.5, 29.0], "elements": "O O O O O Si Si Si Si O Si Si O O O O O O O O Si Si O O Si Si O O O O Si O O Si Si O O Si O O Si Si Si Si O Si O O O O O O Si Si O O O Si O O O O O Si O O O O O Si O O Hf O Hf Hf Hf Hf O O O O O O O O O O O Hf O O O O O O O O O O O O O O Hf Hf Hf O O O O O Hf Hf Hf O O O O O Hf Hf Hf Hf Hf Hf O Hf O Hf Hf O O O O O Hf Hf O O Hf O O O O Ta O B O Ta O O O O O Ta Ta O O Ta O B O O O O Ta O O O", "tags": "01101001111001001110010101100011110000111111101110000111000000000011100122111121112121122122212112121221121221212121121212212222112211112122211211111111111111111111111111", "positions_angstrom": [[1.5, 6.109, 8.428], [0.404, 2.191, 11.336], [7.523, 5.455, 12.911], [9.453, 1.032, 5.101], [10.288, 8.044, 12.629], [4.208, 8.184, 6.106], [9.647, 2.476, 5.896], [10.14, 8.794, 11.202], [8.298, 4.066, 12.809], [5.164, 0.036, 11.227], [8.435, 4.543, 9.127], [3.072, 6.487, 8.294], [7.533, 4.379, 7.797], [9.185, 0.552, 14.342], [8.498, 3.562, 5.482], [2.8, 2.696, 7.42], [1.958, 1.286, 9.573], [1.247, 4.679, 10.531], [6.797, 7.775, 12.015], [9.347, 2.106, 7.459], [7.524, 4.675, 6.211], [0.031, 3.693, 10.881], [7.769, 8.031, 7.539], [3.246, 4.446, 12.044], [6.704, 9.218, 7.569], [0.048, 6.781, 8.765], [8.548, 9.186, 11.202], [3.265, 4.152, 5.336], [8.193, 6.123, 5.826], [9.105, 8.671, 5.299], [2.461, 5.561, 11.17], [5.114, 3.115, 10.941], [0.64, 10.074, 11.22], [6.688, 2.898, 10.708], [9.963, 10.041, 5.612], [0.976, 9.902, 5.093], [5.645, 8.907, 6.384], [2.952, 1.328, 8.284], [6.734, 1.532, 9.807], [1.852, 6.537, 12.315], [6.85, 6.835, 13.349], [1.02, 7.356, 13.458], [0.554, 0.922, 10.334], [4.349, 3.343, 12.341], [9.247, 5.923, 9.23], [2.338, 2.895, 5.863], [7.534, 2.787, 12.104], [3.335, 6.314, 9.975], [5.416, 6.525, 14.013], [3.351, 7.867, 7.459], [0.69, 3.065, 5.731], [9.98, 10.101, 7.234], [4.397, 5.188, 5.974], [5.582, 0.323, 9.68], [6.03, 9.377, 9.057], [9.7, 4.376, 12.081], [5.934, 4.643, 5.771], [2.359, 10.478, 5.708], [3.961, 5.355, 7.542], [3.424, 9.337, 5.286], [2.252, 0.192, 7.34], [2.692, 1.472, 5.113], [4.458, 0.77, 8.548], [8.807, 7.499, 6.432], [10.143, 7.243, 7.296], [4.354, 6.725, 5.359], [0.13, 7.916, 9.92], [9.592, 3.493, 9.566], [7.233, 4.322, 10.175], [9.003, 0.622, 8.016], [7.481, 0.161, 7.586], [2.205, 10.396, 16.53], [4.067, 4.944, 23.478], [5.217, 3.193, 23.903], [7.55, 6.867, 18.637], [4.641, 1.461, 19.874], [10.241, 8.27, 19.939], [10.25, 1.717, 19.774], [10.467, 3.203, 23.907], [0.739, 5.748, 17.824], [4.451, 5.05, 15.731], [1.015, 3.26, 20.284], [2.775, 3.201, 23.854], [9.156, 6.434, 19.805], [5.538, 4.944, 22.089], [4.0, 3.328, 19.861], [1.114, 6.76, 20.308], [5.536, 8.446, 22.087], [10.464, 10.202, 23.902], [2.187, 2.172, 16.855], [8.022, 10.2, 23.853], [8.064, 8.45, 21.895], [5.538, 1.448, 22.084], [7.724, 7.686, 14.426], [2.772, 10.198, 23.85], [7.334, 9.955, 16.371], [0.254, 6.554, 14.698], [2.816, 1.453, 21.895], [9.281, 3.549, 19.155], [2.814, 8.452, 21.89], [6.544, 3.425, 16.553], [5.214, 10.196, 23.9], [5.212, 6.694, 23.902], [2.567, 3.987, 17.414], [7.168, 10.194, 18.463], [1.402, 10.203, 22.377], [0.161, 5.03, 19.631], [8.065, 4.949, 21.898], [10.463, 6.699, 23.903], [6.48, 3.118, 20.262], [8.02, 6.703, 23.853], [8.519, 8.772, 19.024], [6.656, 3.197, 22.377], [7.443, 2.959, 18.373], [1.406, 3.203, 22.379], [2.013, 8.459, 14.076], [6.104, 8.336, 18.242], [8.067, 1.452, 21.896], [3.22, 1.263, 18.406], [8.024, 3.2, 23.854], [3.145, 8.863, 15.644], [4.065, 8.446, 23.476], [9.315, 8.449, 23.481], [5.216, 4.842, 19.949], [6.652, 6.696, 22.378], [9.318, 4.949, 23.482], [2.771, 6.701, 23.846], [4.07, 1.446, 23.478], [3.519, 10.065, 20.032], [3.085, 5.855, 17.287], [6.653, 10.198, 22.377], [0.287, 8.452, 22.091], [8.733, 2.174, 16.841], [0.764, 2.502, 15.428], [3.427, 8.742, 18.01], [8.624, 3.588, 14.318], [9.319, 1.452, 23.482], [4.709, 8.365, 19.672], [0.288, 1.455, 22.091], [2.816, 4.946, 21.893], [1.401, 6.7, 22.374], [0.648, 8.567, 18.166], [0.752, 1.24, 18.162], [0.286, 4.95, 22.089], [2.027, 7.268, 16.348], [2.146, 10.098, 18.556], [5.979, 1.41, 18.311], [7.483, 8.96, 12.031], [8.446, 1.083, 19.161], [8.314, 9.434, 14.948], [9.856, 8.854, 15.79], [7.132, 9.89, 13.039], [8.802, 6.643, 17.051], [6.047, 10.086, 20.193], [3.976, 1.828, 12.852], [9.473, 2.184, 15.217], [5.272, 0.411, 13.157], [6.174, 1.522, 14.401], [4.42, 9.758, 14.257], [5.347, 3.092, 15.243], [4.489, 7.295, 16.063], [4.846, 6.287, 15.228], [5.318, 3.908, 13.504], [6.694, 4.988, 18.534], [6.161, 6.797, 20.32], [3.994, 6.272, 19.015], [0.048, 7.17, 16.544], [3.846, 2.188, 15.743], [0.777, 10.183, 20.197], [9.659, 0.661, 9.5]]}, "structure_after_r2SCAN": {"cell_angstrom": [10.5, 10.5, 29.0], "elements": "O O O O O Si Si Si Si O Si Si O O O O O O O O Si Si O O Si Si O O O O Si O O Si Si O O Si O O Si Si Si Si O Si O O O O O O Si Si O O O Si O O O O O Si O O O O O Si O O Hf O Hf Hf Hf Hf O O O O O O O O O O O Hf O O O O O O O O O O O O O O Hf Hf Hf O O O O O Hf Hf Hf O O O O O Hf Hf Hf Hf Hf Hf O Hf O Hf Hf O O O O O Hf Hf O O Hf O O O O Ta O B O Ta O O O O O Ta Ta O O Ta O B O O O O Ta O O O", "tags": "01101001111001001110010101100011110000111111101110000111000000000011100122111121112121122122212112121221121221212121121212212222112211112122211211111111111111111111111111", "positions_angstrom": [[1.5, 6.109, 8.428], [0.381, 2.166, 11.332], [7.558, 5.322, 12.968], [9.453, 1.032, 5.101], [10.302, 7.998, 12.612], [4.208, 8.184, 6.106], [9.647, 2.476, 5.896], [10.14, 8.758, 11.193], [8.396, 3.982, 12.791], [5.198, -0.003, 11.198], [8.434, 4.542, 9.13], [3.072, 6.487, 8.294], [7.533, 4.379, 7.797], [9.284, 0.376, 14.266], [8.498, 3.562, 5.482], [2.8, 2.696, 7.42], [1.948, 1.271, 9.568], [1.323, 4.572, 10.46], [6.828, 7.63, 11.992], [9.347, 2.106, 7.459], [7.524, 4.675, 6.211], [0.056, 3.667, 10.834], [7.769, 8.031, 7.539], [3.289, 4.368, 12.024], [6.704, 9.218, 7.569], [0.05, 6.778, 8.762], [8.538, 9.082, 11.156], [3.265, 4.152, 5.336], [8.193, 6.123, 5.826], [9.105, 8.671, 5.299], [2.504, 5.474, 11.135], [5.156, 3.019, 10.942], [0.619, 10.054, 11.225], [6.731, 2.855, 10.691], [9.963, 10.041, 5.612], [0.976, 9.902, 5.093], [5.645, 8.907, 6.384], [2.952, 1.328, 8.284], [6.769, 1.504, 9.765], [1.839, 6.447, 12.24], [6.857, 6.704, 13.336], [1.036, 7.261, 13.402], [0.548, 0.897, 10.335], [4.373, 3.239, 12.335], [9.25, 5.92, 9.233], [2.338, 2.895, 5.863], [7.635, 2.726, 12.043], [3.363, 6.27, 9.955], [5.407, 6.368, 13.956], [3.351, 7.867, 7.459], [0.69, 3.065, 5.731], [9.98, 10.101, 7.234], [4.397, 5.188, 5.974], [5.596, 0.316, 9.662], [6.022, 9.361, 9.042], [9.74, 4.41, 12.005], [5.934, 4.643, 5.771], [2.359, 10.478, 5.708], [3.961, 5.355, 7.542], [3.424, 9.337, 5.286], [2.252, 0.192, 7.34], [2.692, 1.472, 5.113], [4.458, 0.77, 8.548], [8.807, 7.499, 6.432], [10.143, 7.243, 7.296], [4.354, 6.725, 5.359], [0.161, 7.913, 9.904], [9.598, 3.485, 9.53], [7.23, 4.305, 10.17], [9.003, 0.622, 8.016], [7.481, 0.161, 7.586], [2.361, 10.163, 16.512], [4.244, 4.675, 23.404], [5.394, 2.924, 23.829], [7.7, 6.61, 18.565], [4.81, 1.196, 19.83], [10.379, 7.998, 19.878], [10.386, 1.472, 19.722], [10.644, 2.934, 23.833], [0.895, 5.546, 17.758], [4.531, 4.857, 15.71], [1.165, 3.003, 20.215], [2.952, 2.931, 23.78], [9.304, 6.171, 19.734], [5.714, 4.675, 22.015], [4.169, 3.057, 19.849], [1.264, 6.502, 20.232], [5.713, 8.177, 22.013], [10.64, 9.932, 23.828], [2.318, 1.952, 16.851], [8.199, 9.931, 23.779], [8.241, 8.181, 21.821], [5.715, 1.178, 22.01], [7.708, 7.554, 14.426], [2.949, 9.928, 23.776], [7.397, 9.817, 16.311], [0.29, 6.428, 14.611], [2.993, 1.183, 21.821], [9.441, 3.292, 19.072], [2.991, 8.182, 21.816], [6.686, 3.206, 16.468], [5.391, 9.927, 23.826], [5.389, 6.425, 23.828], [2.691, 3.765, 17.42], [7.311, 9.942, 18.411], [1.579, 9.933, 22.303], [0.312, 4.769, 19.562], [8.242, 4.679, 21.824], [10.64, 6.43, 23.829], [6.658, 2.865, 20.194], [8.197, 6.434, 23.779], [8.654, 8.509, 18.963], [6.833, 2.927, 22.304], [7.592, 2.712, 18.292], [1.583, 2.934, 22.305], [2.054, 8.346, 14.013], [6.237, 8.079, 18.173], [8.244, 1.183, 21.822], [3.352, 1.02, 18.393], [8.201, 2.931, 23.78], [3.222, 8.645, 15.576], [4.242, 8.176, 23.402], [9.492, 8.18, 23.407], [5.375, 4.576, 19.89], [6.829, 6.427, 22.304], [9.495, 4.68, 23.408], [2.948, 6.432, 23.772], [4.247, 1.177, 23.404], [3.696, 9.799, 19.973], [3.133, 5.661, 17.288], [6.83, 9.928, 22.303], [0.464, 8.182, 22.017], [8.884, 1.966, 16.752], [0.933, 2.262, 15.382], [3.479, 8.405, 18.002], [8.825, 3.432, 14.244], [9.496, 1.182, 23.408], [4.856, 8.082, 19.609], [0.465, 1.186, 22.017], [2.993, 4.677, 21.819], [1.578, 6.431, 22.3], [0.742, 8.316, 18.082], [0.888, 0.996, 18.12], [0.463, 4.681, 22.015], [2.113, 7.016, 16.209], [2.301, 9.852, 18.525], [6.124, 1.161, 18.252], [7.489, 8.832, 12.002], [8.599, 0.836, 19.07], [8.374, 9.286, 14.897], [9.889, 8.669, 15.768], [7.148, 9.756, 13.003], [8.938, 6.358, 16.986], [6.217, 9.826, 20.139], [3.985, 1.73, 12.847], [9.636, 1.997, 15.136], [5.301, 0.294, 13.136], [6.257, 1.409, 14.3], [4.483, 9.612, 14.238], [5.412, 2.951, 15.217], [4.575, 7.104, 16.04], [4.894, 6.102, 15.192], [5.368, 3.784, 13.479], [6.846, 4.729, 18.468], [6.321, 6.534, 20.25], [4.13, 6.011, 18.989], [0.145, 6.999, 16.487], [3.984, 1.961, 15.757], [0.95, 9.909, 20.13], [9.652, 0.649, 9.5]]}, "run_times": ["melt and quench of 2 cells with the learned potential PET-MAD, 64 runs (170 atoms): 2,229 to 7,857 s each on 4 vCPUs (AMD EPYC, Intel Xeon).", "r²SCAN relaxation, 128 runs (170 atoms): 117 to 1,176 s each on 16 vCPUs (AMD EPYC, Intel Xeon).", "HSE06 single point, 4 runs (170 atoms): 427 to 1,407 s each on 16 vCPUs (AMD EPYC, Intel Xeon)."]}